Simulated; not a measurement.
{"formula": "PbTa2V2O11", "space_group": "R-3m", "property": "Seebeck coefficient against doping and temperature", "of": {"carriers": "holes"}, "method": {"name": "Boltzmann equation at a constant relaxation time, on r²SCAN's bands with spin–orbit coupling", "program": "The DFT code and BoltzTraP2 26.3.1", "known_error": "In our only tests with gaps over 1 eV in r²SCAN, on three oxides and TiCoSb, whose gaps reach 2.2 eV, it fell short of all 14 measured coefficients, typically by a third. Our checks add no k-points between the lines that a note describes, so a value can occasionally be off by several times what they show, above all where many bands cross near an edge, as in a supercell."}, "notes": ["Each mass is that of one parabolic band with as many holes and the same conductivity or Seebeck coefficient.", "While one sign of carrier conducts, the coefficient depends on how the relaxation time changes with energy, and not on its length. The second set of values has scattering in proportion to the density of states, which in doped crystals missed measurements by more, nearly always falling short, and sometimes had the wrong sign.", "Doping only moves the Fermi level in the static crystal's bands, which is crude at 10²¹ per cm³. Phonon drag and polarons are left out, and whether the crystal can be so doped or so heated isn't calculated.", "The remaining notes are on the crystal's structure and ground state.", "In our tests on thirteen oxides of pentavalent V, the gap in r²SCAN was from 13% narrower than the measured one to 30% wider, and more often wider.", "With spin–orbit coupling a gap in r²SCAN is usually too narrow, so it needn't be nearer the real one than the gap without."], "caution": "Some of these results are doubtful; see the notes after them.", "values": {"net_doping_per_cm3": [1e+18, 1e+19, 1e+20, 1e+21], "seebeck_coefficient_microvolt_per_K": {"300 K": [636, 438, 247, 124], "600 K": [765, 567, 372, 193], "900 K": [824, 626, 428, 237]}, "seebeck_coefficient_with_scattering_by_density_of_states_microvolt_per_K": {"300 K": [586, 387, 187, 11], "600 K": [676, 478, 281, 103], "900 K": [744, 546, 349, 164]}, "seebeck_coefficient_by_axis_microvolt_per_K": {"a": {"300 K": [632, 435, 242, 119], "600 K": [762, 564, 368, 192], "900 K": [821, 623, 425, 234]}, "c": {"300 K": [881, 682, 473, 191], "600 K": [829, 630, 429, 216], "900 K": [871, 672, 474, 276]}}, "conductivity_over_relaxation_time_1e18_per_ohm_m_s": {"300 K": [0.012, 0.12, 1.1, 8.6], "600 K": [0.0081, 0.08, 0.79, 6.9], "900 K": [0.0062, 0.062, 0.61, 5.7]}, "conductivity_over_relaxation_time_by_axis_1e18_per_ohm_m_s": {"a": {"300 K": [0.018, 0.17, 1.7, 12], "600 K": [0.011, 0.11, 1.1, 9.7], "900 K": [0.0087, 0.087, 0.86, 8.0]}, "c": {"300 K": [0.00056, 0.0057, 0.068, 1.7], "600 K": [0.0012, 0.012, 0.12, 1.3], "900 K": [0.0012, 0.012, 0.12, 1.2]}}, "fermi_level_below_the_valence_band_top_eV": {"300 K": [-0.13, -0.07, -0.01, 0.08], "600 K": [-0.34, -0.22, -0.09, 0.04], "900 K": [-0.57, -0.39, -0.21, -0.02]}, "conductivity_mass_in_electron_masses": {"300 K": [2.4, 2.4, 2.5, 3.3], "600 K": [3.5, 3.5, 3.6, 4.1], "900 K": [4.5, 4.5, 4.6, 4.9]}, "seebeck_mass_in_electron_masses": {"300 K": [3.0, 3.0, 3.1, 4.7], "600 K": [4.1, 4.1, 4.2, 4.5], "900 K": [4.3, 4.3, 4.3, 4.4]}, "highest_power_factor_over_relaxation_time_1e10_W_per_m_K2_s": {"300 K": 13, "600 K": 26, "900 K": 32}, "doping_at_that_power_factor_per_cm3": {"300 K": 1e+21, "600 K": 1e+21, "900 K": 1e+21}, "seebeck_coefficient_at_that_power_factor_microvolt_per_K": {"300 K": 124, "600 K": 193, "900 K": 237}, "gap_of_these_bands_eV": 2.99}, "structure": {"cell": {"a": 5.558, "c": 27.06}, "sites": [["Pb", "3a", 0, 0, 0], ["Ta", "6c", 0, 0, 0.1292], ["V", "6c", 0, 0, 0.3933], ["O", "6c", 0, 0, 0.3331], ["O", "9d", 0.5, 0, 0.5], ["O", "18h", 0.1609, 0.8391, 0.0793]], "relaxed_in": "r²SCAN", "starting_structure": "a calculated one from the Open Quantum Materials Database"}, "ground_state": {"method": "r²SCAN", "program": "dft", "energy_above_hull_meV_per_atom": 12, "magnetic_order": "none"}, "notes_on_the_results": {"notes": ["The bands have a gap of 2.99 eV, against a gap of 3.10 eV without spin–orbit coupling.", "Within 0.3 eV of their top, the valence bands have maxima at the zone-boundary point k = (0, 0, 1.5) (one valley), at the zone-boundary point k = (0, 0.5, 1) (3 valleys, 0.09 eV lower), at a point near k = (0.12, 0, 0.73) (one valley, 0.16 eV lower), at Γ (one valley, 0.20 eV lower) and further off at other points. Here k is in the reciprocal axes of the conventional cell. Valleys with a barrier of under 15 meV between them count as one. Where two bands cross, the interpolation can make the crossing look like a valley.", "The sums count the calculated bands' states within 1.2 eV of the band edges, with BoltzTraP2's limit on the Fermi function's argument (fd._FD_XMAX) set to 60. For the second set, our script finds the mean squared velocity at each energy in bins of 0.005 meV, on up to eight randomly shifted k-meshes.", "BoltzTraP2 interpolated the bands from 221 k-points that symmetry leaves distinct, and misses further points near the edges by about 1 meV. The crystal's lattice planes lie up to 9.0 Å apart, so each k-point near a band edge was put on a line of 16 across the zone, at right angles to those planes. As a check, the sums were repeated with lines of half as many, and with a Fourier series that is smoother from one line to the next, each time with other random shifts. That changes the given tables of Seebeck coefficients and conductivities by 2% or less, with a coefficient's size taken as at least 86 μV/K and at most 500.", "The values without an axis are for grains of all orientations side by side. It can conduct under 5% as well along c as it does at best, so the coefficient there is of little use.", "The highest power factor is sought among the dopings of 10¹⁷ to 10²¹ per cm³ that give the coefficient the carriers' own sign, and leave the Fermi level within 0.5 eV of the gap. At 300, 600 and 900 K it is still rising at one of those limits."]}, "run_times": {"this_property": ["r²SCAN+SOC single point with band energies, 2 runs (16 atoms, 32 k-points): 15 s (bands at 28 k-points) and 25 s (bands at 58 k-points) on 16 vCPUs (AMD EPYC).", "r²SCAN+SOC single point with band energies (16 atoms, 32 k-points, bands at 161 k-points): 39 s on 16 vCPUs (AMD EPYC).", "BoltzTraP2, band interpolation and Boltzmann transport, 3 runs (16 atoms, 16 bands): from 16 s (113 irreducible k-points) to 21 s (221 irreducible k-points) on 4 vCPUs (AMD EPYC), summing to 56 s.", "BoltzTraP2, band interpolation and search for valleys (16 atoms, 16 bands, 66 irreducible k-points): 3 s on 4 vCPUs (AMD EPYC).", "Together these used 25 vCPU-minutes."]}}